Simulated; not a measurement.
{"formula": "ScCu", "space_group": "Pm-3m", "property": "relaxed structure and ground state", "method": {"name": "PBEsol", "program": "VASP 6.6.1", "in_general": "The crystal is relaxed with density functional theory in VASP, a plane-wave PAW code, using PBEsol, a GGA functional, with spin. DFT starts from a learned potential's guess (PET-MAD or PET-OMat) where that lies near the starting structure, and from the starting structure too where the guess goes far. A few collinear magnetic orders are tried wherever a moment survives, and the relaxation keeps the starting symmetry unless such an order lowers it. All this is at 0 K, for perfectly ordered crystals, without zero-point energy, spin–orbit coupling, a Hubbard U or long-range dispersion forces. VASP gives the energies, forces and stresses, and our own optimiser moves the atoms and the cell, with the stress corrected for the finite cutoff."}, "structure": {"cell": {"a": 3.211}, "sites": [["Sc", "1a", 0, 0, 0], ["Cu", "1b", 0.5, 0.5, 0.5]], "relaxed_in": "PBEsol", "starting_structure": "a measured one from the Crystallography Open Database", "before_relaxation": {"space_group": "Pm-3m", "cell": {"a": 3.256}, "sites": [["Sc", "1a", 0, 0, 0], ["Cu", "1b", 0.5, 0.5, 0.5]]}}, "values": {"volume_Å3_per_atom": 16.55, "density_g_per_cm3": 5.44, "formation_energy_eV_per_atom": -0.273, "band_gap_eV": 0.0, "magnetic_order": "none"}, "measured": ["Measured at an unlisted temperature: a = 3.256 Å (Transactions of the Metallurgical Society of AIME 224, 1082, 1962; COD 1523972). The relaxed volume is 4.1% smaller."], "notes_on_the_results": {"notes": ["Relaxed ScCu: space group Pm-3m, 2 atoms in the primitive cell, 16.55 Å³ per atom, 5.44 g/cm³", "Neighbours: Sc has 8 Cu at 2.78 Å and 6 Sc at 3.21 Å. Cu has 8 Sc at 2.78 Å and 6 Cu at 3.21 Å.", "Formation energy: −0.273 eV per atom, from hcp Sc (space group P6_3/mmc) and fcc Cu (space group Fm-3m).", "Magnetism: no moments. No lower state came from starting with parallel spins.", "Band gap (PBEsol): none, so it is a metal. The density of states at the Fermi level, averaged over about 0.1 eV, is 0.63 per eV per atom."]}, "run_times": {"this_calculation": ["VASP, PBEsol single point, 3 runs (2 atoms, light settings): from 8 s (1,372 k-points) to 15 s (1,372 k-points, spin-polarised) on 16 vCPUs, summing to 35 s.", "The learned potential PET-OMat, finite-difference Hessian to precondition DFT's relaxation, 2 runs (2 atoms): 7 to 8 s each on 4 vCPUs (Intel Xeon).", "VASP, PBEsol relaxation, 2 runs (2 atoms, 3 steps): 17 s (1,372 k-points) and 28 s (3,456 k-points) on 16 vCPUs (AMD EPYC).", "VASP, PBEsol single point with band energies (2 atoms, 1,372 k-points, bands at 140 k-points): 14 s on 16 vCPUs (AMD EPYC).", "Together these used 26 vCPU-minutes."]}}